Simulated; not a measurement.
{"formula": "Hf6ZnIn", "space_group": "P4/mmm", "property": "relaxed structure and formation energy", "method": {"name": "r²SCAN", "program": "dft", "known_error": "On alloys and other crystals with few anions or none in our tests, it missed measured formation enthalpies by 0.05 eV per atom and volumes by 1.5% on average. Its competing phases and elements may have used any of our builds. Put on one zero, their energies agreed within 0.13 meV per atom in nine of ten, but about one magnetic run in fifty ended in another state."}, "notes": ["A learned potential took the relaxation's first steps, and DFT finished it. No distortion of lower symmetry was looked for, except any that an order of spins or orbitals brings, so the crystal may be unstable against one.", "The values with spin–orbit coupling rest on a further run, with no atom moved. All the others leave it out.", "The hull is built from a list of measured and predicted phases of these elements, in the same method. Most of those were relaxed by a learned potential and then loosely by DFT, which in a few left the potential's cell as it was.", "In our tests the cohesive energies of 22 transition metals missed by 0.4 eV per atom on average, and a compound carries its elements' errors in proportion.", "The states at the Fermi level are averaged over about 0.1 eV.", "A label such as Hf1 counts that element's sites, in the structure's order.", "The formation energy is relative to hcp Hf, hcp Zn and tetragonal In.", "Our list of phases has no other structure of this formula, so none was compared."], "values": {"formation_energy_eV_per_atom": -0.124, "energy_above_hull_meV_per_atom": 45, "cohesive_energy_eV_per_atom": 5.38, "band_gap_eV": 0.0, "states_at_fermi_level_per_eV_per_atom": 0.82, "unenhanced_sommerfeld_coefficient_mJ_per_K2_per_mol_of_atoms": 1.94, "density_g_per_cm3": 12.61, "volume_Å3_per_atom": 20.6, "magnetic_order": "none", "formation_energy_with_spin_orbit_eV_per_atom": -0.119, "band_gap_with_spin_orbit_eV": 0.0, "states_at_fermi_level_with_spin_orbit_per_eV_per_atom": 0.84, "dimensions_of_bonding": 3, "is_polar": false, "nearest_neighbours_Å": {"Hf–Hf": 3.03, "Hf–Zn": 3.03, "Hf–In": 3.08}, "neighbours": {"Hf1": "8 Hf at 3.03 Å and 4 Zn at 3.08 Å [cuboctahedron]", "Hf2": "4 In at 3.08 Å and 8 Hf at 3.12 Å [cuboctahedron]", "Hf3": "8 Hf (2 at 3.03, 4 at 3.08 and 2 at 3.12 Å), 2 Zn at 3.03 Å and 2 In at 3.12 Å [cuboctahedron]", "Zn": "12 Hf (8 at 3.03 and 4 at 3.08 Å) [cuboctahedron]", "In": "12 Hf (4 at 3.08 and 8 at 3.12 Å) [cuboctahedron]"}, "lowest_mixture_of_other_formulas": [{"formula": "Hf3In", "space_group": "I4/mmm", "share_of_atoms": 0.5, "formation_energy_eV_per_atom": -0.185, "structure_is_by_analogy": true}, {"formula": "Hf2Zn", "space_group": "I4/mmm", "share_of_atoms": 0.375, "formation_energy_eV_per_atom": -0.202, "structure_is_from": "the Materials Project"}, {"formula": "Hf", "share_of_atoms": 0.125}], "energy_above_that_mixture_meV_per_atom": 45}, "structure": {"cell": {"a": 4.358, "c": 8.676}, "sites": [["Hf", "1a", 0, 0, 0], ["Hf", "1b", 0, 0, 0.5], ["Hf", "4i", 0, 0.5, 0.2427], ["Zn", "1c", 0.5, 0.5, 0], ["In", "1d", 0.5, 0.5, 0.5]], "relaxed_in": "r²SCAN", "before_relaxation": {"source": "a calculated one from the Alexandria database", "space_group": "P4/mmm", "cell": {"a": 4.378, "c": 8.718}, "sites": [["Hf", "1a", 0, 0, 0], ["Hf", "1b", 0, 0, 0.5], ["Hf", "4i", 0, 0.5, 0.2429], ["Zn", "1c", 0.5, 0.5, 0], ["In", "1d", 0.5, 0.5, 0.5]]}}, "notes_on_the_results": {"notes": ["No lower state came from starting with parallel or opposed spins."]}, "run_times": {"relaxation_and_ground_state": ["The learned potential PET-MAD, first guess at the structure, which DFT may not use (8 atoms): 15 s on 4 vCPUs (AMD EPYC).", "r²SCAN single point, 12 runs: from 10 s (8 atoms, 196 k-points, light settings) to 44 s (16 atoms, 98 k-points, spin-polarised, light settings) on 4 vCPUs, summing to 4.4 min.", "r²SCAN relaxation (8 atoms, 216 k-points, 5 steps): 18 s on 4 vCPUs (AMD EPYC).", "r²SCAN single point with band energies (8 atoms, 294 k-points, bands at 144 k-points): 33 s on 4 vCPUs (AMD EPYC).", "r²SCAN single point with density of states (8 atoms, 128 k-points, 1,024-point k-mesh for the density of states): 24 s on 4 vCPUs (AMD EPYC).", "r²SCAN+SOC single point with density of states (8 atoms, 128 k-points, 1,024-point k-mesh for the density of states): 21 s on 16 vCPUs (AMD EPYC).", "Together these used 29 vCPU-minutes."]}}